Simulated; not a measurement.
{"material": "CaPtSi", "space_group": "Pnma (62)", "method": "Plane-wave PAW DFT in our DFT code, on a perfect, fully ordered crystal, which may really be disordered, or stable only at another pressure or temperature. The main method, r²SCAN, relaxed it at 0 K within its space group, and searched its primitive cell for a lower electronic or magnetic state. Its Fermi surface is in r²SCAN, PBEsol, LAK (the meta-GGA of Lebeda, Aschebrock and Kümmel), HSE06 and r²SCAN with spin–orbit coupling, all from that structure and any moments, with no further search. Spin–orbit coupling is left out unless it's named. The interpolated bands were cut into sheets at a row of energies, for a thermal mean at 295 K, and Chambers's formula was summed over the electrons' semiclassical orbits on them, without magnetic breakdown. Except in any section on phonons, the scattering isn't calculated. Every state is assumed to have either the same mean free path λ or the same relaxation time, whose size then cancels from the weak-field Hall coefficient. In r²SCAN, PBEsol, LAK, HSE06 and r²SCAN with spin–orbit coupling the sheets are the program's coarser ones, since the run with the usual ones failed. The Hall tensors for assumed scattering in r²SCAN, PBEsol, LAK, HSE06 and r²SCAN with spin–orbit coupling, at 295 K, and any bands' parts of them, come instead from further runs, in which our own code summed the weak-field limit of Chambers's formula over the sheets' triangles, with no orbits. Those sheets were cut at the usual accuracy, though in PBEsol, LAK, HSE06 and r²SCAN with spin–orbit coupling without the program's optional refinement.", "definitions": "The Hall tensor R is that of E = (R B) × J, and is negative for electrons. Its mean is a third of its trace. The Hall density is 1/|eR|, from that mean, and counts the carriers only for a single round pocket. ρλ is the resistivity times an equal path, and its mean is that of the mean conductivity. The Hall mobility is the size of the mean R over the mean resistivity, so in an anisotropic metal it mixes directions. It's left out where the anisotropy is extreme, or puts it above the mobility for every choice of axes. The ballistic conductance is per area of the named plane. x lies along a, y in the plane of a and b, and z at right angles to both.", "tests": "Our tests, as shares of a Hall tensor's largest component (or of 0.5e-10 m³/C, if that is more), for assumed scattering: in the main method, finer meshes and sheets moved about 4,000 metals' tensors at 0 K by a median 0.3%, about one in 100 by over 10%, and the worst by 56%. Our own sum over the triangles stands in for the orbits where the usual sheets failed, where ρλ differs over tenfold between directions, or where the tensors at 0 and 295 K lie very far apart. In PBEsol, VASP with BoltzTraP2 repeated 131 cells of up to 8 atoms within a median 2.5% for equal paths and 5% for equal times, though a tenth were over about 20% off, and the worst 73%. The finer settings moved the mean transverse magnetoresistance at 100 T nm by a median 0.3% of itself and up to 20%, where it's over 0.001%. HSE06's k-mesh is twice as coarse as the others', and neither it nor the phonons' meshes were tested.", "lab_check": "Our Hall coefficients missed their lab check, which was fixed beforehand for equal paths. In 15 nonmagnetic compounds at room temperature, two of them silicides and none an aluminide, the main method's differed from the measured ones by a median 59%, with one sign wrong, and 5 of 14 elements' signs were wrong too. For equal times the compounds' differed by 57%, with no sign wrong. With the phonons' own scattering they differed by 39%, with no sign wrong, in the 14 that gave a value. Most of the measurements are of films or were read off figures, and three doubtful ones were left out. Other studies of three of our worst misses, which we looked for only afterwards, differ from those used by up to tenfold and lie nearer to ours, so these figures may overstate our errors up to twofold.", "series": ["Crystals in Pnma with 4 Pt, 4 Si and 4 X in the primitive cell: Hall coefficients", "Crystals in Pnma with 4 Ca, 4 Pt and 4 X in the primitive cell: Hall coefficients"], "doubts": ["Some of these results are doubtful; see the notes after them."], "with_the_phonons'_scattering": "Its phonons weren't calculated, so its stability is unchecked too.", "Hall_coefficient_at_295_K_for_assumed_scattering_1e-10_m3_C": {"r²SCAN": {"equal_mean_free_paths": {"field along a": 3.19, "field along b": -1.43, "field along c": -1.68, "mean": 0.031}, "equal_relaxation_times": {"field along a": 3.56, "field along b": -2.26, "field along c": 1.25, "mean": 0.851}}, "PBEsol": {"equal_mean_free_paths": {"field along a": 3.0, "field along b": -1.83, "field along c": -1.59, "mean": -0.139}, "equal_relaxation_times": {"field along a": 3.39, "field along b": -2.62, "field along c": 1.33, "mean": 0.697}}, "LAK": {"equal_mean_free_paths": {"field along a": 3.33, "field along b": -1.29, "field along c": -1.7, "mean": 0.113}, "equal_relaxation_times": {"field along a": 3.63, "field along b": -2.1, "field along c": 1.24, "mean": 0.924}}, "HSE06": {"equal_mean_free_paths": {"field along a": 2.7, "field along b": -1.31, "field along c": -2.01, "mean": -0.208}, "equal_relaxation_times": {"field along a": 3.35, "field along b": -1.87, "field along c": 0.929, "mean": 0.805}}, "r²SCAN with spin–orbit coupling": {"equal_mean_free_paths": {"field along a": 3.01, "field along b": -1.73, "field along c": -0.493, "mean": 0.263}, "equal_relaxation_times": {"field along a": 3.75, "field along b": -3.75, "field along c": 1.71, "mean": 0.569}}}, "its_mean_for_equal_paths": {"sign": "The methods disagree on its sign.", "range_across_methods_1e-10_m3_C": 0.471, "as_percent_of_their_mean_size": 310.0, "equal_times_give_the_opposite_sign_in": ["PBEsol", "HSE06"]}, "by_band_in_r²SCAN_for_equal_paths": {"about": "The bands near the Fermi level, upwards in energy, but for those with next to no part. Two that a screw axis sticks together on a face of the zone count as one.", "bands": [{"percent_of_the_conductivity": 1.1, "part_of_the_mean_Hall_coefficient_1e-10_m3_C": 0.486}, {"percent_of_the_conductivity": 50.2, "part_of_the_mean_Hall_coefficient_1e-10_m3_C": 1.93}, {"percent_of_the_conductivity": 48.8, "part_of_the_mean_Hall_coefficient_1e-10_m3_C": -2.39}]}, "magnetoresistance": {"about": "The rise of the resistivity in a field, in % and to no finer than 0.001, for equal paths. It depends only on the field times the path. A mean is over fields and currents along x, y and z. These values have no lab check.", "transverse_mean": {"r²SCAN": {"100 T nm": 1.7, "1000 T nm": 38.0}, "PBEsol": {"100 T nm": 1.8, "1000 T nm": 39.0}, "LAK": {"100 T nm": 1.7, "1000 T nm": 37.0}, "HSE06": {"100 T nm": 1.7, "1000 T nm": 37.0}, "r²SCAN with spin–orbit coupling": {"100 T nm": 2.2, "1000 T nm": 49.0}}, "longitudinal_mean": {"r²SCAN": {"100 T nm": 0.78, "1000 T nm": 18.0}, "PBEsol": {"100 T nm": 0.83, "1000 T nm": 19.0}, "LAK": {"100 T nm": 0.74, "1000 T nm": 18.0}, "HSE06": {"100 T nm": 0.76, "1000 T nm": 17.0}, "r²SCAN with spin–orbit coupling": {"100 T nm": 0.53, "1000 T nm": 14.0}}, "in_r²SCAN_at_100_T_nm": {"field along x": {"current along x": 1.0, "current along y": 0.78, "current along z": 3.4}, "field along y": {"current along x": 1.3, "current along y": 0.41, "current along z": 2.0}, "field along z": {"current along x": 2.0, "current along y": 0.69, "current along z": 0.9}}}, "Fermi_surface": {"r²SCAN": {"rho_lambda_1e-16_ohm_m2": {"along a": 21.4, "along b": 12.1, "along c": 16.8, "mean": 15.9}, "mean_speed_1e5_m_s": 5.79, "ballistic_conductance_1e15_S_m2": {"(001)": 0.423, "(100)": 0.375, "(010)": 0.552, "(110)": 0.51, "(101)": 0.43, "(011)": 0.54, "(111)": 0.508}}, "PBEsol": {"rho_lambda_1e-16_ohm_m2": {"along a": 20.9, "along b": 12.3, "along c": 16.8, "mean": 15.9}, "mean_speed_1e5_m_s": 5.39, "ballistic_conductance_1e15_S_m2": {"(001)": 0.426, "(100)": 0.381, "(010)": 0.547, "(110)": 0.508, "(101)": 0.432, "(011)": 0.535, "(111)": 0.506}}, "LAK": {"rho_lambda_1e-16_ohm_m2": {"along a": 21.7, "along b": 12.1, "along c": 16.9, "mean": 15.9}, "mean_speed_1e5_m_s": 5.88, "ballistic_conductance_1e15_S_m2": {"(001)": 0.419, "(100)": 0.371, "(010)": 0.552, "(110)": 0.509, "(101)": 0.428, "(011)": 0.54, "(111)": 0.507}}, "HSE06": {"rho_lambda_1e-16_ohm_m2": {"along a": 21.7, "along b": 12.5, "along c": 16.4, "mean": 16.0}, "mean_speed_1e5_m_s": 6.78, "ballistic_conductance_1e15_S_m2": {"(001)": 0.428, "(100)": 0.37, "(010)": 0.537, "(110)": 0.498, "(101)": 0.432, "(011)": 0.534, "(111)": 0.502}}, "r²SCAN with spin–orbit coupling": {"rho_lambda_1e-16_ohm_m2": {"along a": 23.8, "along b": 12.0, "along c": 22.1, "mean": 17.6}, "mean_speed_1e5_m_s": 5.36, "ballistic_conductance_1e15_S_m2": {"(001)": 0.342, "(100)": 0.338, "(010)": 0.538, "(110)": 0.494, "(101)": 0.365, "(011)": 0.506, "(111)": 0.474}}}, "at_0_K": {"Hall_coefficient_1e-10_m3_C": {"r²SCAN": {"equal_mean_free_paths": {"field along a": 3.62, "field along b": -1.14, "field along c": -1.8, "mean": 0.228}, "equal_relaxation_times": {"field along a": 3.71, "field along b": -2.11, "field along c": 1.22, "mean": 0.939}}}, "largest_change_of_a_component_with_finer_meshes_and_sheets_in_r²SCAN": {"equal_mean_free_paths": {"1e-10_m3_C": 0.009, "percent_of_the_largest_component": 0.3}, "equal_relaxation_times": {"1e-10_m3_C": 0.011, "percent_of_the_largest_component": 0.3}}}, "copper_calculated_likewise": {"Hall_coefficient_at_295_K_1e-10_m3_C": {"with_the_phonons'_scattering": {"r²SCAN": -0.399, "PBEsol": -0.389, "RPBE": -0.477}, "equal_mean_free_paths": {"r²SCAN": -0.357, "PBEsol": -0.358, "LAK": -0.35, "HSE06": -0.375}, "equal_relaxation_times": {"r²SCAN": -0.452, "PBEsol": -0.453, "LAK": -0.444, "HSE06": -0.472}}, "transverse_magnetoresistance_at_100_T_nm_percent": {"r²SCAN": 0.027, "PBEsol": 0.027, "LAK": 0.027, "HSE06": 0.028}}, "structure_in_r²SCAN": {"conventional_cell": {"lengths_A": [7.1472, 4.3519, 7.1857], "angles_deg": [90.0, 90.0, 90.0]}, "primitive_vectors_A": [[7.1472, 0.0, 0.0], [0.0, 4.3519, 0.0], [0.0, 0.0, 7.1857]], "fractional_sites": [["Ca", 0.0061, 0.25, 0.1882], ["Ca", 0.4939, 0.75, 0.6882], ["Ca", 0.9939, 0.75, 0.8118], ["Ca", 0.5061, 0.25, 0.3118], ["Pt", 0.3098, 0.25, 0.9028], ["Pt", 0.1902, 0.75, 0.4028], ["Pt", 0.6902, 0.75, 0.0972], ["Pt", 0.8098, 0.25, 0.5972], ["Si", 0.1737, 0.25, 0.5822], ["Si", 0.3263, 0.75, 0.0822], ["Si", 0.8263, 0.75, 0.4178], ["Si", 0.6737, 0.25, 0.9178]]}, "notes_on_the_results": {"doubts": ["In HSE06 the program warned of a possible lower state, with a gap or unpaired spins, though true metals can get that warning too. None was searched for.", "For a field along at least one axis, the Hall coefficient's sign depends on the scattering.", "In r²SCAN its bands' parts of the mean Hall coefficient for equal paths nearly cancel, so unequal scattering could change even its sign."]}, "run_times": ["r²SCAN relaxation of the crystal, with a search for lower electronic states, in our DFT code (12 atoms): 400 s on 32 vCPUs (AMD EPYC 9755).", "r²SCAN Fermi sheets at 295 K, with their orbits in a magnetic field, in our DFT code, in which at least one calculation stopped for want of memory: 94 s on 16 vCPUs (AMD EPYC 9R45).", "r²SCAN Fermi sheets at 295 K, with their orbits in a magnetic field, in our DFT code (12 atoms): 129 s on 16 vCPUs (AMD EPYC 9755).", "r²SCAN Fermi sheets at 0 K, with their orbits in a magnetic field, in our DFT code, 2 runs (12 atoms): 37 to 75 s each on 16 vCPUs (AMD EPYC).", "PBEsol Fermi sheets at 295 K, with their orbits in a magnetic field, in our DFT code, in which at least one calculation stopped for want of memory: 105 s on 16 vCPUs (Intel Xeon).", "PBEsol Fermi sheets at 295 K, with their orbits in a magnetic field, in our DFT code (12 atoms): 44 s on 16 vCPUs (Intel Xeon).", "LAK Fermi sheets at 295 K, with their orbits in a magnetic field, in our DFT code, in which at least one calculation stopped for want of memory: 110 s on 16 vCPUs (Intel Xeon).", "LAK Fermi sheets at 295 K, with their orbits in a magnetic field, in our DFT code (12 atoms): 87 s on 16 vCPUs (Intel Xeon).", "HSE06 Fermi sheets at 295 K, with their orbits in a magnetic field, in our DFT code, in which at least one calculation stopped for want of memory: 147 s on 16 vCPUs (Intel Xeon).", "HSE06 Fermi sheets at 295 K, with their orbits in a magnetic field, in our DFT code (12 atoms): 73 s on 16 vCPUs (Intel Xeon).", "r²SCAN with spin–orbit coupling Fermi sheets at 295 K, with their orbits in a magnetic field, in our DFT code, in which at least one calculation stopped for want of memory: 579 s on 16 vCPUs (Intel Xeon).", "r²SCAN with spin–orbit coupling Fermi sheets at 295 K, with their orbits in a magnetic field, in our DFT code (12 atoms): 301 s on 16 vCPUs (Intel Xeon).", "r²SCAN Fermi sheets at 295 K, for the sum over their triangles, in our DFT code (12 atoms): 212 s on 16 vCPUs (AMD EPYC).", "PBEsol Fermi sheets at 295 K, for the sum over their triangles, in our DFT code (12 atoms): 30 s on 16 vCPUs (AMD EPYC).", "LAK Fermi sheets at 295 K, for the sum over their triangles, in our DFT code (12 atoms): 60 s on 16 vCPUs (Intel Xeon).", "HSE06 Fermi sheets at 295 K, for the sum over their triangles, in our DFT code (12 atoms): 147 s on 16 vCPUs (Intel Xeon).", "r²SCAN with spin–orbit coupling Fermi sheets at 295 K, for the sum over their triangles, in our DFT code (12 atoms): 187 s on 16 vCPUs (AMD EPYC)."]}